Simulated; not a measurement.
{"material": "amorphous Fe₄₆Ni₃₈Hf₁₆", "nominal_atomic_percent": {"Fe": 46.0, "Hf": 16.0, "Ni": 38.0}, "how_its_cells_were_made": "The learned potential PET-OMat-S 1.0 cooled 4 melts of about 100 atoms (starting temperature 1900 to 2000 K) at 15 to 16 K/ps, with its pressure corrected to DFT's, to 45% of their starting temperature, and then to 300 K in a few ps. VASP, in r²SCAN at one k-point, with collinear spin from a ferromagnetic start, then relaxed each glass's atoms and volume at 0 K. So fast a quench leaves more disorder than a real glass has, and the composition may really crystallise or unmix.", "cell": "Number 3 of 4. One cell's values scatter about the glass's.", "atoms_in_the_cell": {"Fe": 46, "Hf": 16, "Ni": 38}, "structure": {"method": "A learned potential's quench, relaxed in r²SCAN by VASP.", "cubic_cell_side_angstrom": 10.895, "positions_angstrom": {"Fe": [[1.09, 4.67, 6.05], [2.72, 4.05, 10.13], [4.78, 0.3, 2.85], [9.32, 7.7, 6.39], [10.35, 0.57, 9.22], [9.19, 3.16, 1.14], [5.75, 7.4, 0.79], [4.06, 4.99, 3.71], [8.61, 0.59, 0.29], [10.77, 1.33, 1.31], [6.75, 9.33, 10.45], [0.22, 7.24, 2.65], [0.7, 3.61, 0.58], [7.41, 2.49, 10.16], [2.46, 10.26, 6.05], [9.57, 7.02, 8.77], [1.49, 1.69, 10.29], [7.6, 8.66, 8.19], [0.63, 4.94, 9.17], [7.61, 0.16, 9.08], [9.9, 2.87, 9.8], [3.61, 2.11, 8.72], [0.13, 3.5, 3.18], [9.6, 5.2, 10.61], [9.34, 9.25, 9.8], [3.27, 8.29, 10.5], [6.0, 1.99, 8.07], [2.46, 8.97, 8.24], [8.27, 6.64, 2.08], [7.61, 6.87, 10.21], [9.27, 7.94, 3.9], [2.12, 2.0, 6.35], [10.04, 5.67, 4.45], [5.51, 7.28, 9.08], [3.94, 6.02, 0.07], [1.95, 0.39, 8.19], [10.04, 7.43, 0.44], [4.74, 9.64, 0.89], [10.32, 9.67, 5.34], [6.08, 5.86, 2.65], [8.37, 3.47, 5.06], [0.6, 2.68, 8.06], [1.52, 6.05, 0.37], [0.22, 9.19, 7.69], [6.86, 4.01, 6.84], [3.06, 5.82, 5.68]], "Hf": [[3.29, 7.33, 2.37], [8.91, 10.52, 3.01], [0.75, 0.9, 4.16], [3.99, 2.16, 0.56], [4.93, 9.93, 8.34], [1.36, 7.77, 5.2], [6.42, 1.28, 4.8], [2.96, 6.43, 8.41], [6.76, 2.52, 1.96], [8.64, 2.01, 7.47], [5.41, 4.49, 9.27], [4.42, 3.49, 6.08], [6.29, 8.71, 3.21], [7.27, 6.2, 5.08], [9.52, 4.88, 7.15], [2.3, 10.54, 1.6]], "Ni": [[10.43, 5.27, 1.91], [3.34, 1.07, 4.49], [3.36, 10.84, 10.12], [0.67, 9.42, 3.25], [7.81, 9.46, 5.22], [0.57, 6.67, 7.31], [1.3, 8.34, 0.93], [4.96, 4.35, 1.28], [9.06, 10.26, 7.34], [4.36, 0.93, 6.65], [1.52, 5.56, 3.67], [4.34, 2.68, 3.11], [2.62, 4.05, 7.75], [3.23, 9.4, 3.85], [7.96, 4.49, 9.08], [8.22, 8.81, 1.22], [7.26, 4.8, 0.63], [2.27, 3.34, 4.33], [6.72, 10.81, 1.67], [10.41, 9.86, 1.04], [2.64, 4.47, 1.83], [5.12, 6.01, 6.91], [5.03, 9.96, 5.24], [6.19, 3.9, 4.19], [6.75, 10.8, 6.86], [2.01, 2.13, 2.23], [1.09, 9.99, 10.06], [6.13, 8.18, 6.44], [8.32, 4.49, 2.97], [7.37, 6.36, 7.7], [3.74, 8.18, 6.46], [9.18, 2.09, 3.3], [10.59, 2.82, 5.56], [0.83, 7.62, 9.56], [4.79, 7.19, 4.58], [0.12, 0.65, 6.72], [8.98, 0.78, 5.3], [5.75, 0.74, 10.45]]}}, "density": {"method": "The volume that VASP's r²SCAN gave after the learned potential's quench.", "known_error": "Against 31 measured amorphous metals it was 3% high on average, and its root-mean-square error in a change was 9%.", "g_per_cm3": 9.83}}